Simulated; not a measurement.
{"formula": "Ba2CoSi2O7", "space_group": "C2/c", "property": "dielectric response", "method": {"name": "r²SCAN+U (U = 2.3 eV on Co) finite displacements for the vibrations and the Born charges, by forces and Berry phases, and HSE06 perturbation theory for the electronic permittivity, at 0 K, in its magnetic order", "program": "dft", "known_error": "In our tests of this method on magnetic insulators in which HSE06 gave a value, most of them with a U, the electronic permittivity was typically 5% from the measured one (12 crystals, whose mean errors reached 10%), and the static one typically 7% (15, many measured at room temperature, whose mean errors reached 21%)."}, "notes": ["Perturbation theory here doesn't take r²SCAN with spin, so the electronic permittivity is HSE06's, on the same structure.", "The indices and the reflectance, at normal incidence, hold well below the gap and above the vibrations, and the polarisability is by Clausius and Mossotti's relation. A single permittivity is a mean over directions, and the single index and the reflectance follow from the mean electronic permittivity. The principal indices are listed lowest first, and the birefringence is their spread.", "Tensors have x along a and y in the plane of a and b, and a Born tensor is that of the atom at its site's listed position, with a row for each direction of the field. An element's sites are numbered in the structure's order.", "The listed frequencies are harmonic, at Γ and transverse, with each degenerate set given once. Stability away from Γ wasn't calculated.", "The remaining notes are on the crystal's structure and ground state.", "In our tests on oxides, the gap in r²SCAN with a U missed measured ones by 0.5 eV on average, and was about as often too wide as too narrow.", "r²SCAN+U can choose the wrong magnetic order, or give one to a crystal that really has none."], "values": {"static_permittivity": 9.0, "electronic_permittivity": 2.95, "ionic_permittivity": 6.05, "refractive_index": 1.72, "principal_refractive_indices": [1.707, 1.712, 1.732], "birefringence": 0.025, "reflectance_below_the_gap": 0.07, "electronic_polarisability_Å3_per_formula_unit": 16.9, "static_permittivity_tensor": [[9.84, 0, -0.21], [0, 7.36, 0], [-0.21, 0, 9.79]], "electronic_permittivity_tensor": [[2.97, 0, -0.03], [0, 2.91, 0], [-0.03, 0, 2.96]], "born_charges_e": [{"site": "Ba", "mean": 2.68, "tensor": [[2.66, -0.03, -0.09], [-0.03, 2.78, 0.05], [-0.08, 0.01, 2.6]]}, {"site": "Co", "mean": 2.06, "tensor": [[2.31, 0, -0.1], [0, 1.52, 0], [-0.08, 0, 2.35]]}, {"site": "Si", "mean": 3.0, "tensor": [[3.1, 0.11, -0.07], [0.13, 2.9, -0.04], [-0.11, -0.07, 2.99]]}, {"site": "O1", "mean": -2.0, "tensor": [[-2.62, 0, 0.78], [0, -1.38, 0], [0.78, 0, -2.0]]}, {"site": "O2", "mean": -1.9, "tensor": [[-1.65, 0, -0.01], [0.06, -1.69, -0.01], [0.01, 0.05, -2.35]]}, {"site": "O3", "mean": -1.89, "tensor": [[-1.68, 0.03, 0.06], [-0.02, -2.32, -0.06], [0.06, -0.09, -1.67]]}, {"site": "O4", "mean": -1.92, "tensor": [[-2.27, -0.05, -0.23], [-0.01, -1.74, -0.07], [-0.23, -0.01, -1.75]]}], "infrared_active_frequencies_cm-1": [76, 86, 103, 117, 123, 146, 153, 159, 168, 180, 193, 207, 228, 283, 302, 335, 362, 432, 438, 446, 453, 478, 510, 539, 543, 630, 817, 892, 895, 958, 960, 975, 977], "permittivity_that_each_adds": [0.01, 0.13, 0.52, 0.93, 0.05, 0.03, 0.58, 1.17, 0.01, 0.52, 0.35, 0.19, 0.02, 0.15, 0.18, 0.03, 0.0, 0.15, 0.36, 0.0, 0.03, 0.0, 0.01, 0.04, 0.07, 0.02, 0.11, 0.0, 0.17, 0.01, 0.06, 0.12, 0.0], "other_optical_frequencies_cm-1": [69, 76, 88, 94, 99, 102, 111, 130, 131, 151, 167, 175, 182, 192, 205, 215, 280, 284, 297, 342, 420, 441, 468, 471, 477, 525, 548, 558, 646, 817, 892, 902, 906, 961, 980, 981], "highest_polar_longitudinal_frequency_cm-1": 1048}, "structure": {"cell": {"a": 8.469, "b": 10.742, "c": 8.485, "beta": 111.44}, "sites": [["Ba", "8f", 0.2265, 0.0419, 0.4737], ["Co", "4e", 0, 0.7423, 0.25], ["Si", "8f", 0.1135, 0.2823, 0.1378], ["O", "4e", 0, 0.3332, 0.25], ["O", "8f", 0.0272, 0.353, 0.9565], ["O", "8f", 0.1099, 0.1329, 0.1321], ["O", "8f", 0.2001, 0.1563, 0.7637]], "relaxed_in": "r²SCAN+U (U = 2.3 eV on Co)", "starting_structure": "a measured one from the Crystallography Open Database"}, "ground_state": {"method": "r²SCAN+U", "program": "dft", "energy_above_hull_meV_per_atom": 0, "magnetic_order": "antiferromagnetic"}, "notes_on_the_results": {"notes": ["Of the 6.05 that the ions add to the mean permittivity, 1.17 comes from the vibration at 159 cm⁻¹ (kinetic energy 72% O and 15% Co), 0.93 from that at 117 cm⁻¹ (42% Ba, 23% O, 22% Co and 12% Si) and 0.59 from that at 153 cm⁻¹ (44% Co, 38% Ba and 16% O). The lowest vibration that adds 0.1 or more is at 86 cm⁻¹ (90% Ba), and adds 0.13. The polar vibrations' mean frequency, weighted by what each adds and taken over inverse squares, is 156 cm⁻¹.", "The lowest optical vibration's kinetic energy is 47% O, 24% Co and 20% Ba, and the highest one's 68% O and 32% Si.", "The structure's symmetry forbids piezoelectricity.", "For comparison, the crystal was relaxed again and calculated wholly in PBEsol, with a U of 3.32 eV on Co. Its volume there is 1.7% smaller. Its gap on the k-mesh is then 3.25 eV. That gives a mean electronic permittivity of 3.33 and a static one of 9.92, with the lowest vibration at 64 cm⁻¹. That relaxation, and any run in PBEsol with phonons or Berry phases, count in this record's times, but not in its values."]}, "run_times": {"this_property": ["r²SCAN+U finite-difference Γ-point phonons with their ground state (24 atoms, 30 k-points, spin-polarised): 29 min on 16 vCPUs (Intel Xeon).", "r²SCAN+U single point with Berry-phase polarisation, 39 runs (24 atoms, 48 k-points, spin-polarised): 11 to 79 s each on 16 vCPUs, summing to 22 min.", "HSE06 single point (24 atoms, 9 k-points, spin-polarised): 2.6 min on 16 vCPUs (Intel Xeon).", "HSE06 DFPT permittivity and Born charges with their ground state (24 atoms, 9 k-points, further k-points of its own for the field's response, spin-polarised): 5.0 min on 32 vCPUs (Intel Xeon).", "PBEsol+U single point, 4 runs (24 atoms, spin-polarised): from 20 s (18 k-points, light settings) to 32 s (30 k-points) on 4 vCPUs (AMD EPYC), summing to 1.7 min.", "PBEsol+U single point (24 atoms, 120 k-points, spin-polarised): 39 s on 16 vCPUs (AMD EPYC).", "PBEsol+U search for the lowest filling of the orbitals, 2 runs (24 atoms, spin-polarised, light settings): 12 s (8 k-points) and 38 s (9 k-points) on 4 vCPUs (AMD EPYC).", "PBEsol+U relaxation (24 atoms, 30 k-points, spin-polarised, 6 steps): 25 s on 16 vCPUs (AMD EPYC).", "PBEsol+U single point with band energies, 3 runs (24 atoms, 120 k-points, spin-polarised): from 44 s (bands at 17 k-points) to 67 s (bands at 78 k-points) on 16 vCPUs (AMD EPYC), summing to 2.8 min.", "PBEsol+U DFPT Γ-point phonons, permittivity and Born charges with their ground state (24 atoms, 30 k-points, further k-points of its own for the field's response, spin-polarised): 3.5 min on 16 vCPUs (Intel Xeon).", "Together these used 19 vCPU-hours."]}}